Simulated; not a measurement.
{"formula": "NiS3O9", "space_group": "Cc", "property": "refractive index and optical absorption", "method": {"name": "r²SCAN+U by independent particles, moved to HSE06's gap, without excitons, local fields, phonons or spin–orbit coupling", "program": "dft", "known_error": "We have no test on magnets, and in our tests on 54 other crystals with direct gaps over 1.2 eV, it missed the refractive index measured below the gap by 3% on average."}, "notes": ["In a magnet one shift for all transitions is crude, and those within an ion's own shell, which colour many such crystals, are missing.", "The onsets share the error of HSE06's gap. In our tests on 44 magnetic insulators of 3d metals, HSE06 missed the measured gap, mostly an edge of absorption, by 0.7 eV on average, and was usually too wide.", "Coordinates of k are in the reciprocal axes of the conventional cell.", "The remaining notes are on the crystal's structure and ground state.", "In our tests on oxides of divalent Mn or Ni, the gap in r²SCAN with a U was mostly too narrow, by up to 1.8 eV.", "r²SCAN+U can choose the wrong magnetic order, or give one to a crystal that really has none."], "caution": "The crystal's structure or ground state is in some doubt; see the notes after the results.", "structure": {"cell": {"a": 13.49, "b": 7.14, "c": 9.301, "beta": 126.18}, "sites": [["Ni", "4a", 0, 0.2507, 0], ["S", "4a", 0.1162, 0.435, 0.81], ["S", "4a", 0.2242, -0.034, 0.8054], ["S", "4a", 0.3537, 0.4674, 0.6361], ["O", "4a", 0.0817, 0.2849, 0.6876], ["O", "4a", 0.061, 0.4341, 0.9056], ["O", "4a", 0.1088, 0.3771, 0.2413], ["O", "4a", 0.1651, 0.0857, 0.1205], ["O", "4a", 0.2625, 0.4004, 0.9569], ["O", "4a", 0.2843, 0.3096, 0.6241], ["O", "4a", 0.3558, 0.0635, 0.4207], ["O", "4a", 0.3892, 0.4, 0.277], ["O", "4a", 0.4547, 0.4273, 0.6246]], "relaxed_in": "r²SCAN+U (U = 2.4 eV on Ni)", "starting_structure": "a calculated one from the Alexandria database"}, "values": {"refractive_index_at_long_wavelengths": 1.66, "electronic_permittivity": 2.75, "refractive_index_at_589_nm": 1.69, "refractive_index_at_589_nm_by_polarisation": {"at 25° from c": 1.63, "along b": 1.68, "at 61° from a": 1.75}, "birefringence_at_long_wavelengths": 0.111, "birefringence_at_589_nm": 0.124, "abbe_number": 31, "onset_of_direct_absorption_at_1_per_μm_eV": 3.69, "onset_above_band_gap_eV": 0.11, "onset_of_direct_absorption_at_10_per_μm_eV": 4.6, "direct_absorption_at_589_nm_per_μm": 0, "efficiency_of_an_ideal_solar_cell_0.5_μm_thick_by_direct_absorption_percent": 0.5}, "ground_state": {"method": "r²SCAN+U", "program": "dft", "energy_above_hull_meV_per_atom": 43, "magnetic_order": "antiferromagnetic"}, "notes_on_the_results": {"notes": ["Every transition is moved up by 1.28 eV, which makes the least direct gap 3.66 eV, as in HSE06. The band gap in HSE06 is 3.59 eV, and without phonons nothing is absorbed between the two.", "The transition across r²SCAN+U's least direct gap, at a point near k = (0.63, 0.52, −0.38), is forbidden or nearly so: its Kane energy 2|p|²/m is under 0.01 eV. No transition at that point up to 3.0 eV higher has a mean Kane energy of 1 eV.", "Some polarisation reaches 1 per μm at 3.67 eV, and at 3.79 eV all of them do, a spread of 0.12 eV. The first polarisation lies along b and the last at 25° from a, 90° apart.", "Up to 11 eV, the mean ε₂, smoothed, has peaks of 0.84 at 4.7 eV and 1.0 at 6.3 eV.", "The remaining notes are on the crystal's structure and ground state.", "The crystal's relaxation moved far from the starting structure."]}, "run_times": {"this_property": ["HSE06 single point with band energies (26 atoms, 3×3×3 k-mesh, bands at 6 k-points, spin-polarised): 2.5 min on 16 vCPUs (Intel Xeon).", "r²SCAN+U single point with independent-particle optics, 2 runs (26 atoms, 120 k-points, spin-polarised): 2.8 min (1 k-point for the optics, 47 empty bands) and 31 min (88 empty bands) on 16 vCPUs (AMD EPYC).", "Together these used 9.6 vCPU-hours."]}}